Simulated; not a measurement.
{"formula": "Ba2Mn2OSe2F2", "space_group": "I4/mmm", "property": "Raman spectrum", "method": {"name": "harmonic modes at Γ, from force constants by displacements in r²SCAN", "program": "The DFT code, with our own scripts for the modes and their symmetries", "known_error": "In our tests on 11 magnets with a gap, ten of them with a U, half of 62 measured Raman lines were met within 1.2%, and nine in ten within 3.8%."}, "notes": ["The lines' areas aren't calculated.", "Scattering by magnons is left out.", "The remaining notes are on the crystal's structure and ground state.", "r²SCAN can choose the wrong magnetic order, or give one to a crystal that really has none."], "caution": "The crystal's structure or ground state is in some doubt; see the notes after the results.", "structure": {"cell": {"a": 4.239, "c": 19.886}, "sites": [["Ba", "4e", 0, 0, 0.1715], ["Mn", "4c", 0, 0.5, 0], ["O", "2a", 0, 0, 0], ["Se", "4e", 0, 0, 0.4073], ["F", "4d", 0, 0.5, 0.25]], "relaxed_in": "r²SCAN", "starting_structure": "a calculated one from the Materials Project"}, "values": {"lines_allowed_by_symmetry": 6, "strongest_line_cm-1": null, "strongest_line_percent_of_area": null, "strongest_line_efficiency_1e-9_per_cm_per_sr": null, "total_efficiency_1e-9_per_cm_per_sr": null, "lines": [{"frequency_cm-1": 78, "symmetry": "Eg", "kinetic_energy_and_motion": "Ba 69%, Se 30%"}, {"frequency_cm-1": 121, "symmetry": "Eg", "kinetic_energy_and_motion": "Se 70%, Ba 29%"}, {"frequency_cm-1": 130, "symmetry": "A1g", "kinetic_energy_and_motion": "Ba 79%, Se 21%"}, {"frequency_cm-1": 173, "symmetry": "A1g", "kinetic_energy_and_motion": "Se 79%, Ba 21%"}, {"frequency_cm-1": 210, "symmetry": "B1g", "kinetic_energy_and_motion": "F 100%"}, {"frequency_cm-1": 262, "symmetry": "Eg", "kinetic_energy_and_motion": "F 98%"}], "optical_modes_by_where_symmetry_allows_them": {"Raman": "2A1g + B1g + 3Eg", "infrared": "4A2u + 5Eu", "neither Raman nor infrared": "B2u"}}, "ground_state": {"method": "r²SCAN", "program": "dft", "energy_above_hull_meV_per_atom": 0, "magnetic_order": "antiferromagnetic"}, "notes_on_the_results": {"notes": ["With the k-points that this response needs, the cell is over our size limit.", "A separate calculation of its harmonic spectrum, by frozen waves, found no imaginary mode at its own wavevectors.", "The remaining notes are on the crystal's structure and ground state.", "Without a U, the gap in r²SCAN of a compound with moments on an open d shell can be several times too narrow."]}, "run_times": {"this_property": ["r²SCAN finite-difference Γ-point phonons with their ground state (9 atoms, 100 k-points, spin-polarised): 88 s on 16 vCPUs (AMD EPYC).", "PBEsol single point (9 atoms, 64 k-points, spin-polarised): 9 s on 4 vCPUs (AMD EPYC).", "PBEsol DFPT Raman tensors and χ⁽²⁾ with their ground state, out of memory (9 atoms, 64 k-points, 2,880-point non-uniform k-mesh for the field's response in a reduced basis, spin-polarised): 10 min on 32 vCPUs (Intel Xeon).", "Together these used 6.0 vCPU-hours."]}}